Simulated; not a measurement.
{"material": "amorphous Fe₅₈B₃₅Co₇", "nominal_atomic_percent": {"B": 35.0, "Co": 7.0, "Fe": 58.0}, "how_its_cells_were_made": "The learned potential PET-OMat-S 1.0 cooled 4 melts of about 100 atoms (starting temperature 2500 K) at 67 to 69 K/ps, with its pressure corrected to DFT's, to 45% of their starting temperature, and then to 300 K in a few ps. VASP, in r²SCAN at one k-point, with collinear spin from a ferromagnetic start, then relaxed each glass's atoms and volume at 0 K. So fast a quench leaves more disorder than a real glass has, and the composition may really crystallise or unmix.", "cell": "Number 3 of 4. One cell's values scatter about the glass's.", "atoms_in_the_cell": {"B": 35, "Co": 7, "Fe": 58}, "structure": {"method": "A learned potential's quench, relaxed in r²SCAN by VASP.", "cubic_cell_side_angstrom": 9.794, "positions_angstrom": {"B": [[6.52, 1.49, 2.22], [4.77, 7.22, 0.51], [4.87, 8.57, 9.08], [6.89, 0.89, 5.33], [4.22, 6.22, 6.32], [9.34, 6.8, 0.08], [0.88, 2.77, 9.24], [4.25, 8.48, 4.83], [1.31, 4.46, 1.67], [4.07, 1.96, 4.21], [1.28, 9.62, 4.78], [7.2, 3.81, 5.14], [9.13, 5.95, 8.3], [3.83, 9.68, 1.79], [0.94, 6.28, 5.16], [1.92, 8.24, 8.39], [5.88, 1.52, 0.48], [6.46, 8.19, 3.06], [9.54, 0.54, 1.61], [0.14, 6.8, 3.6], [7.28, 8.49, 7.45], [0.41, 3.61, 3.04], [0.21, 1.0, 5.47], [8.41, 3.65, 1.02], [4.58, 3.55, 3.49], [2.07, 0.09, 9.03], [2.11, 3.44, 6.68], [4.5, 4.21, 1.83], [6.62, 3.93, 8.59], [2.84, 9.2, 5.59], [7.03, 5.54, 5.32], [2.26, 8.59, 2.15], [1.67, 3.97, 8.33], [7.94, 1.22, 8.45], [4.58, 1.36, 7.62]], "Co": [[7.9, 1.36, 0.81], [5.46, 6.86, 4.57], [0.28, 2.59, 1.3], [5.36, 7.94, 6.86], [4.05, 0.73, 9.7], [4.97, 2.81, 8.92], [0.55, 1.45, 3.49]], "Fe": [[8.24, 2.83, 2.97], [6.14, 0.25, 8.39], [5.93, 9.19, 1.18], [9.0, 5.0, 4.66], [9.62, 8.13, 5.31], [7.85, 6.99, 3.9], [9.64, 7.91, 7.87], [2.55, 1.96, 8.19], [4.82, 0.53, 5.72], [6.5, 7.34, 9.08], [8.43, 2.22, 5.22], [3.53, 9.35, 7.6], [1.47, 5.26, 3.46], [0.66, 8.65, 0.41], [2.24, 7.23, 6.57], [2.94, 0.25, 3.58], [3.04, 8.33, 0.33], [7.89, 0.14, 3.3], [8.78, 5.36, 2.18], [4.21, 7.82, 2.61], [1.96, 0.85, 1.3], [3.51, 4.66, 7.74], [0.12, 0.9, 9.14], [0.8, 3.33, 5.04], [8.47, 3.04, 8.95], [5.37, 0.12, 3.46], [5.15, 4.55, 5.36], [1.05, 6.75, 1.67], [6.58, 2.36, 7.0], [8.23, 7.88, 1.63], [7.93, 6.77, 6.65], [4.45, 1.94, 1.98], [6.12, 2.33, 4.16], [7.67, 5.35, 9.67], [2.8, 3.47, 0.39], [4.14, 2.8, 6.29], [8.17, 9.08, 9.34], [6.85, 8.72, 5.29], [0.38, 8.87, 2.98], [6.13, 6.42, 1.83], [0.26, 2.39, 7.16], [2.52, 3.06, 2.94], [1.18, 9.69, 6.99], [6.58, 4.77, 3.38], [0.69, 5.2, 6.92], [3.89, 6.87, 8.4], [3.19, 5.8, 1.15], [2.27, 7.6, 4.1], [5.94, 5.5, 7.38], [0.27, 4.67, 9.76], [5.16, 5.1, 9.72], [2.32, 1.55, 5.55], [3.95, 5.5, 3.39], [1.54, 6.34, 8.93], [8.15, 4.35, 7.02], [8.43, 0.22, 6.74], [2.7, 5.04, 5.43], [6.4, 3.46, 1.25]]}}, "density": {"method": "The volume that VASP's r²SCAN gave after the learned potential's quench.", "known_error": "Against 31 measured amorphous metals it was 3% high on average, and its root-mean-square error in a change was 9%.", "g_per_cm3": 7.12}}